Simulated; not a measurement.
{"formula": "Ti2InN", "space_group": "P6_3/mmc", "property": "vacancy", "of": {"defect": "N vacancy", "charge": 0}, "method": {"name": "r²SCAN supercell, relaxed in a fixed cell", "program": "dft", "known_error": "In 25 pure metals the vacancy's energy was 0.3 eV from the measured one on average and up to 1.1 eV off; no alloy or metallic compound was checked, and of magnetic compounds only two oxides, whose O vacancies were 0.3 and 0.9 eV too high."}, "notes": ["It is in a supercell of 96 atoms that repeats every 10.6 Å.", "In the compound the chemical potential of N is at most its element's, and wherever it is lower, the vacancy costs less by as much."], "values": {"formation_energy_with_its_atom_put_in_its_element_eV": 4.76, "the_same_with_no_atom_moved_eV": 4.88, "element_as": "N₂ molecules", "change_of_net_moment_muB": 0.0}, "structure": {"cell": {"a": 3.072, "c": 14.001}, "sites": [["Ti", "4f", "1/3", "2/3", 0.5795], ["In", "2c", "1/3", "2/3", 0.25], ["N", "2a", 0, 0, 0]], "relaxed_in": "r²SCAN", "starting_structure": "a calculated one from the Materials Project"}, "ground_state": {"method": "r²SCAN", "program": "dft", "energy_above_hull_meV_per_atom": 0, "magnetic_order": "none"}, "notes_on_the_results": {"notes": ["Relaxing moves the nearest atoms: 6 Ti by 0.03 Å outwards on average.", "A learned potential (PET-OMat) gave DFT its first guess, and found no other low minimum by pushing the atoms around this vacancy."]}, "run_times": {"this_property": ["The learned potential PET-OMat, relaxations of a supercell with a vacancy (95 atoms, 1 defect position): 42 s on 16 vCPUs (AMD EPYC).", "r²SCAN relaxation in a fixed cell, 2 runs (18 k-points, 4 steps): 7.2 min (96 atoms) and 7.4 min (95 atoms) on 16 vCPUs (AMD EPYC).", "r²SCAN single point, 4 runs (95 atoms): from 93 s (18 k-points) to 11 min (18 k-points, spin-polarised) on 16 vCPUs, summing to 24 min.", "r²SCAN single point, 2 runs (8 atoms): 5 s (216 k-points) and 15 s (1,728 k-points) on 4 vCPUs (Intel Xeon).", "Together these used 10 vCPU-hours.", "Its runs, timed or not, include those on the perfect crystal, but not any shared ones behind its element's energy."]}}